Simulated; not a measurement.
{"formula": "AuSn2Bi", "space_group": "Cmcm", "property": "electric field gradients and quadrupole couplings", "method": {"name": "r²SCAN+rVV10", "program": "dft", "known_error": "These runs use's own PAW data, which differ from the ground state's."}, "notes": ["Spin–orbit coupling is left out, which can move the gradients at and beside Au, Sn and Bi. In our tests it moved some heavy elements' by next to nothing, and Bi's in Bi₂Se₃ by over half."], "caution": "Some of these results are doubtful; see the notes after them.", "structure": {"cell": {"a": 3.344, "b": 28.496, "c": 4.622}, "sites": [["Au", "4c", 0, 0.1898, 0.25], ["Sn", "4c", 0, 0.2882, 0.25], ["Sn", "4c", 0, 0.6116, 0.25], ["Bi", "4c", 0, 0.4538, 0.25]], "relaxed_in": "r²SCAN+rVV10", "starting_structure": "a calculated one from the Alexandria database"}, "values": {"sites": {"Au": {"Vzz_1e21_V_per_m2": -14.9, "asymmetry": 0.8, "isotope": "197Au", "quadrupole_coupling_size_MHz": 197, "highest_NQR_line_MHz": 108}, "Sn1": {"Vzz_1e21_V_per_m2": 3.51, "asymmetry": 0.93}, "Sn2": {"Vzz_1e21_V_per_m2": 4.62, "asymmetry": 0.42}, "Bi": {"Vzz_1e21_V_per_m2": -11.3, "asymmetry": 0.93, "Vzz_axis": "along b", "isotope": "209Bi", "quadrupole_coupling_size_MHz": 115, "highest_NQR_line_MHz": 17.8}}}, "ground_state": {"method": "r²SCAN+rVV10", "program": "dft", "energy_above_hull_meV_per_atom": 74, "magnetic_order": "none"}, "notes_on_the_results": {"notes": ["The gradients are for atoms at rest. Vzz is the tensor's principal value of largest size. A coupling is the size of eQVzz/h, for the isotope's tabulated quadrupole moment Q (Stone, IAEA, INDC(NDS)-0833, 2021, and for Bi arXiv:2503.19488). A site's number counts its element's sites in the structure's order.", "At Bi, a coarser mesh of k-points changes the gradient by 15%.", "By Löwdin's projections in the DFT code, Bi's p orbital along the axis of Vzz holds 1.09 electrons, and the two across it 1.03 each on average. These counts move charge from anions to cations, so they compare only between sites with like neighbours, and to about 0.03 electron. In our tests an imbalance of under 0.2 electron followed the gradient poorly.", "The gradient at Au is less sure than the known error says. Those of linear gold(I) were 11 to 38% too small, and those of square-planar gold(III) up to 1.9 mm/s off, most of all where the measured one is near zero.", "At Au, Sn1 and Sn2, a coarser mesh of k-points may change the gradient by up to a quarter, or by 0.04 × 10²¹ V/m² where it is small.", "Where the asymmetry is near 1, Vzz's sign and axis say little."]}, "run_times": {"this_property": ["r²SCAN+rVV10 single point with electric field gradients (8 atoms, 2,250 k-points): 4.1 min on 4 vCPUs (Intel Xeon).", "r²SCAN+rVV10 single point with electric field gradients on a coarser k-mesh as a check (8 atoms, 960 k-points): 2.8 min on 4 vCPUs (Intel Xeon).", "r²SCAN+rVV10 single point (8 atoms, 495 k-points): 14 s on 16 vCPUs (AMD EPYC).", "Together these used 31 vCPU-minutes."]}}